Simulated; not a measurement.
{"material": "amorphous SiO₂/largely crystalline HfO₂ with an oxide layer of 75% Li and 25% Mo", "family": "dipole layers between amorphous silica and largely crystalline hafnia", "design": {"dopant": "Mo", "codopant": "Li", "share": 75}, "added_cations_1e14_per_cm2": {"Li": 5.44, "Mo": 1.81}, "method": "Learned potentials made this structure. NEP89 quenched the two films, and PET-MAD relaxed them, and then, with every mass set to 25 u, melted the middle of the stack at 5000 K, held it at 3200 K for 4.5 ps, cooled it to 1400 K in 9 ps and then to 100 K, and relaxed it. r²SCAN at 500 eV (PAW, Γ point, dipole correction) then relaxed it for up to 12 steps, towards 0.12 eV/Å. Atoms tagged 0 stayed where the potentials put them, and those tagged 2 moved as one body. The undoped stacks' and crystalline oxides' values were calculated beforehand in the DFT code, with the same PAW files. A threshold shift is the vacuum step of a blank, which is the same stack with a layer of HfO₂, less this stack's.", "check_against_measurements": "This method missed its check: for six elements, differences between mean shifts were 0.32 V off, where 0.25 was allowed and predicting no change gives 0.44. That supports a large change's direction, and not its size. The other quantities are unchecked. No measured shift was compared for Li. No measured shift was compared for Mo.", "limits": "There is no silicon channel, gate metal or fixed charge, and the layer was put at the interface by hand. The potentials have no explicit long-range electrostatics. PET-MAD's energies favour large dipoles more than r²SCAN's do, so it probably exaggerates differences between layers. The slab's free faces can set its gap. The melt's height is fixed by an assumed volume for each oxide, which the added thickness mostly repeats.", "note": "This is one small glass. Its step scatters from glass to glass by 0.6 to 1.2 V, depending on the layer, so only the mean of many is a prediction. A state's shares are as the DFT code divides it among the atoms, and another division would give other shares.", "zero_of_the_shifts": "The blank only adds HfO₂ to HfO₂, which should shift nothing, yet its vacuum step lies 0.26 ± 0.05 V from that of the stack with no layer, for an unknown cause. So the zero of these shifts is unsure by about that much, and those from the blank were mostly more negative than the measured ones.", "threshold_shift_of_all_cells_V": {"mean": -0.818, "standard_error": 0.082, "cells": 128, "mean_from_the_stack_with_no_layer": -0.553}, "r2SCAN": {"vacuum_step_hafnia_less_silica_eV": -1.494, "slab_gap_eV": 2.686, "highest_filled_state_shares": {"O": 0.93, "Si": 0.04, "Hf": 0.0, "Li": 0.03, "Mo": 0.0}, "lowest_empty_state_shares": {"O": 0.35, "Si": 0.0, "Hf": 0.1, "Li": 0.01, "Mo": 0.55}, "threshold_shift_V": -0.196, "largest_force_left_eV_per_angstrom": 0.103, "dopants": {"Li": {"effective_coordination_number": 3.58, "oxygen_bond_angstrom": 1.964, "share_of_its_oxygens_on_Si": 0.65, "share_of_its_oxygens_on_Hf": 0.24}, "Mo": {"effective_coordination_number": 4.08, "oxygen_bond_angstrom": 1.809, "share_of_its_oxygens_on_Si": 0.0, "share_of_its_oxygens_on_Hf": 0.67}}, "Si_O_Si_bridges": 45, "oxygens_on_one_Si": 6, "O_O_bonds": 0}, "structure_from_the_learned_potentials": {"cell_angstrom": [10.5, 10.5, 28.0], "elements": "O O O O O O O O O Si O O Si Si O Si Si Si O O O O O O O Si O O O O O Si O O O O O O O O O O Si Si Si O Si O O O Si O O O Si Si O O Si Si Si O Si O Si Si O O Si O Si Si O Hf O O O O O O O Hf Hf O O O Hf Hf O Hf O O O Hf Hf O Hf O O O Hf O O O O O O Hf O O O O Hf O O Hf O Hf Hf O O O O Hf O Hf O O O O O Hf O Hf Hf O Hf Hf O Hf O Hf O O Li Li Li O Li O Li O O O O O Li Mo O O Mo", "tags": "10010001001010111010110111011000110111100011001000000010111011111011000022212112122111212112221111111212121121222111112212211211122222122122212211111111111111111", "positions_angstrom": [[2.759, 2.009, 10.349], [7.977, 2.748, 6.762], [0.426, 9.484, 7.345], [2.85, 9.194, 12.289], [2.584, 2.646, 5.635], [4.185, 0.449, 6.096], [9.515, 9.741, 5.158], [1.67, 5.445, 9.826], [2.039, 4.202, 7.661], [7.746, 1.691, 7.958], [0.332, 9.944, 12.262], [6.371, 1.012, 7.501], [2.411, 0.799, 9.342], [0.568, 9.525, 5.718], [5.875, 4.845, 13.63], [5.248, 4.849, 9.501], [1.376, 5.412, 11.426], [9.56, 9.828, 8.132], [6.027, 9.19, 10.461], [1.297, 8.131, 5.221], [8.471, 6.209, 9.996], [3.616, 10.304, 9.628], [8.597, 4.931, 5.521], [8.829, 8.133, 11.856], [7.557, 2.144, 9.496], [2.376, 2.868, 13.056], [0.085, 3.268, 6.133], [7.914, 5.733, 12.464], [5.593, 5.358, 11.057], [8.351, 9.051, 7.377], [9.152, 0.88, 7.962], [5.559, 10.349, 6.754], [3.876, 3.126, 12.359], [10.404, 5.936, 11.714], [2.138, 6.81, 7.397], [1.003, 0.244, 9.87], [9.515, 9.343, 9.688], [5.471, 1.433, 11.069], [1.522, 3.985, 12.197], [9.245, 4.48, 8.105], [2.243, 1.184, 7.787], [7.773, 6.522, 7.472], [8.944, 6.604, 11.508], [2.684, 7.949, 11.239], [9.147, 3.828, 6.596], [1.614, 5.299, 5.338], [4.215, 2.432, 10.897], [8.038, 7.598, 5.135], [1.598, 0.23, 5.385], [6.657, 4.666, 8.732], [1.607, 3.85, 6.143], [4.051, 5.562, 8.655], [10.165, 6.702, 6.501], [6.602, 9.758, 5.614], [7.114, 1.812, 11.03], [1.216, 6.734, 6.062], [2.056, 1.276, 12.894], [1.236, 8.185, 10.525], [4.764, 9.149, 9.542], [2.69, 1.112, 6.218], [6.643, 4.731, 12.222], [2.301, 3.2, 14.623], [0.322, 9.509, 10.672], [3.839, 7.874, 10.118], [1.777, 10.18, 13.079], [8.066, 5.465, 8.652], [4.691, 3.379, 9.712], [7.827, 0.565, 11.696], [8.619, 6.443, 6.099], [5.19, 9.317, 7.986], [2.451, 5.576, 8.409], [8.099, 9.102, 5.765], [5.546, 4.013, 21.047], [4.077, 7.514, 22.435], [2.781, 2.267, 22.81], [6.41, 5.686, 19.244], [5.223, 9.263, 22.86], [6.627, 4.158, 17.205], [8.681, 7.946, 17.887], [8.076, 4.015, 20.857], [6.342, 2.382, 19.208], [6.663, 5.763, 21.338], [1.412, 2.267, 21.335], [9.288, 8.914, 14.784], [1.263, 5.801, 19.231], [5.514, 0.367, 13.537], [1.414, 9.265, 21.332], [2.461, 5.679, 17.505], [10.474, 2.263, 22.861], [4.744, 0.638, 19.037], [9.233, 5.658, 18.772], [2.782, 9.268, 22.807], [2.78, 5.77, 22.809], [4.077, 0.514, 22.437], [10.497, 4.005, 18.756], [3.856, 2.314, 18.43], [5.108, 4.108, 18.643], [8.745, 0.373, 17.819], [9.221, 3.062, 17.633], [0.522, 6.932, 14.317], [7.274, 9.358, 17.514], [2.827, 7.515, 20.85], [6.034, 0.576, 17.498], [5.221, 5.763, 22.86], [3.176, 7.536, 17.117], [8.031, 5.766, 22.814], [1.418, 3.884, 17.346], [7.487, 2.191, 17.419], [0.296, 4.016, 21.048], [0.802, 9.271, 19.263], [0.298, 7.516, 21.047], [10.475, 9.265, 22.86], [9.327, 7.515, 22.44], [6.901, 9.64, 15.587], [1.741, 0.811, 17.073], [7.622, 6.015, 17.646], [0.588, 6.446, 16.957], [2.471, 9.417, 16.479], [4.075, 4.013, 22.438], [8.077, 0.515, 20.856], [0.461, 8.821, 16.88], [8.033, 2.267, 22.815], [8.078, 7.514, 20.856], [2.837, 2.615, 16.495], [6.131, 7.518, 17.367], [6.664, 2.266, 21.34], [3.668, 9.565, 18.462], [4.257, 9.926, 15.771], [6.135, 9.269, 19.26], [2.826, 0.516, 20.851], [5.548, 0.516, 21.048], [9.329, 0.514, 22.439], [0.298, 0.515, 21.044], [1.412, 5.767, 21.334], [4.654, 7.731, 18.731], [5.223, 2.264, 22.865], [6.664, 9.265, 21.337], [0.197, 0.46, 18.382], [5.55, 7.514, 21.047], [9.326, 4.014, 22.442], [8.032, 9.268, 22.813], [10.49, 7.446, 18.626], [2.824, 4.016, 20.854], [10.474, 5.766, 22.862], [8.925, 9.725, 12.935], [5.989, 10.261, 11.887], [7.822, 9.246, 10.67], [8.514, 6.348, 15.74], [5.701, 3.529, 15.084], [3.914, 4.376, 16.868], [7.34, 6.067, 14.265], [2.574, 6.459, 11.987], [4.51, 1.98, 15.61], [3.93, 5.823, 18.938], [7.179, 3.273, 11.789], [7.031, 1.89, 15.507], [4.197, 5.273, 12.66], [10.013, 7.536, 15.522], [0.718, 2.16, 19.285], [1.781, 9.743, 14.616], [5.666, 0.495, 15.218]]}, "structure_after_r2SCAN": {"cell_angstrom": [10.5, 10.5, 28.0], "elements": "O O O O O O O O O Si O O Si Si O Si Si Si O O O O O O O Si O O O O O Si O O O O O O O O O O Si Si Si O Si O O O Si O O O Si Si O O Si Si Si O Si O Si Si O O Si O Si Si O Hf O O O O O O O Hf Hf O O O Hf Hf O Hf O O O Hf Hf O Hf O O O Hf O O O O O O Hf O O O O Hf O O Hf O Hf Hf O O O O Hf O Hf O O O O O Hf O Hf Hf O Hf Hf O Hf O Hf O O Li Li Li O Li O Li O O O O O Li Mo O O Mo", "tags": "10010001001010111010110111011000110111100011001000000010111011111011000022212112122111212112221111111212121121222111112212211211122222122122212211111111111111111", "positions_angstrom": [[2.731, 2.015, 10.326], [7.977, 2.748, 6.762], [0.426, 9.484, 7.345], [2.775, 9.231, 12.288], [2.584, 2.646, 5.635], [4.185, 0.449, 6.096], [9.515, 9.741, 5.158], [1.64, 5.499, 9.8], [2.039, 4.202, 7.661], [7.746, 1.691, 7.958], [0.26, 10.002, 12.216], [6.371, 1.012, 7.501], [2.385, 0.801, 9.332], [0.568, 9.525, 5.718], [5.786, 4.997, 13.575], [5.246, 4.856, 9.482], [1.316, 5.457, 11.382], [9.56, 9.828, 8.132], [5.955, 9.219, 10.512], [1.297, 8.131, 5.221], [8.443, 6.249, 9.982], [3.576, 10.295, 9.615], [8.597, 4.931, 5.521], [8.756, 8.167, 11.874], [7.548, 2.156, 9.496], [2.279, 2.934, 12.968], [0.085, 3.268, 6.133], [7.881, 5.748, 12.439], [5.561, 5.394, 11.024], [8.351, 9.051, 7.377], [9.152, 0.88, 7.962], [5.559, 10.349, 6.754], [3.802, 3.191, 12.32], [10.36, 5.99, 11.692], [2.138, 6.81, 7.397], [0.969, 0.253, 9.84], [9.471, 9.348, 9.685], [5.421, 1.458, 11.016], [1.427, 3.994, 12.057], [9.245, 4.48, 8.105], [2.243, 1.184, 7.787], [7.773, 6.522, 7.472], [8.896, 6.646, 11.498], [2.632, 7.98, 11.232], [9.147, 3.828, 6.596], [1.614, 5.299, 5.338], [4.172, 2.466, 10.876], [8.038, 7.598, 5.135], [1.598, 0.23, 5.385], [6.657, 4.666, 8.732], [1.607, 3.85, 6.143], [4.051, 5.562, 8.655], [10.165, 6.702, 6.501], [6.602, 9.758, 5.614], [7.055, 1.843, 11.018], [1.216, 6.734, 6.062], [1.998, 1.334, 12.847], [1.19, 8.208, 10.514], [4.729, 9.156, 9.542], [2.69, 1.112, 6.218], [6.589, 4.777, 12.199], [2.092, 3.363, 14.501], [0.278, 9.533, 10.645], [3.798, 7.883, 10.124], [1.69, 10.249, 13.027], [8.066, 5.465, 8.652], [4.667, 3.396, 9.688], [7.746, 0.596, 11.714], [8.619, 6.443, 6.099], [5.19, 9.317, 7.986], [2.451, 5.576, 8.409], [8.099, 9.102, 5.765], [5.259, 4.513, 20.945], [3.79, 8.013, 22.332], [2.494, 2.766, 22.708], [6.125, 6.201, 19.136], [4.936, 9.763, 22.758], [6.384, 4.62, 17.102], [8.428, 8.397, 17.781], [7.789, 4.514, 20.755], [6.092, 2.87, 19.11], [6.376, 6.263, 21.236], [1.125, 2.766, 21.233], [9.052, 9.369, 14.776], [1.002, 6.292, 19.117], [5.224, 0.765, 13.48], [1.126, 9.765, 21.23], [2.228, 6.142, 17.415], [10.187, 2.763, 22.759], [4.506, 1.088, 18.937], [8.987, 6.124, 18.648], [2.495, 9.768, 22.705], [2.493, 6.269, 22.706], [3.789, 1.013, 22.335], [10.263, 4.484, 18.63], [3.613, 2.768, 18.348], [4.855, 4.57, 18.523], [8.491, 0.833, 17.717], [8.997, 3.502, 17.545], [0.167, 7.31, 14.155], [7.035, 9.818, 17.407], [2.539, 8.015, 20.748], [5.806, 1.038, 17.414], [4.934, 6.262, 22.758], [2.974, 7.978, 17.044], [7.744, 6.266, 22.712], [1.177, 4.354, 17.211], [7.257, 2.644, 17.33], [0.009, 4.516, 20.946], [0.546, 9.777, 19.166], [0.01, 8.015, 20.945], [10.188, 9.765, 22.758], [9.04, 8.014, 22.338], [6.616, 10.077, 15.493], [1.507, 1.25, 16.983], [7.367, 6.489, 17.548], [0.344, 6.91, 16.84], [2.228, 9.82, 16.454], [3.788, 4.512, 22.336], [7.79, 1.015, 20.753], [0.202, 9.264, 16.826], [7.746, 2.766, 22.713], [7.791, 8.014, 20.754], [2.601, 3.035, 16.416], [5.882, 7.993, 17.26], [6.377, 2.765, 21.238], [3.44, 9.996, 18.422], [3.967, 10.472, 15.754], [5.906, 9.741, 19.167], [2.539, 1.015, 20.749], [5.261, 1.015, 20.946], [9.042, 1.013, 22.336], [0.011, 1.015, 20.942], [1.124, 6.266, 21.232], [4.444, 8.159, 18.661], [4.936, 2.764, 22.762], [6.377, 9.764, 21.235], [-0.055, 0.955, 18.277], [5.263, 8.014, 20.945], [9.039, 4.514, 22.339], [7.745, 9.767, 22.711], [10.236, 7.938, 18.519], [2.537, 4.515, 20.751], [10.186, 6.265, 22.76], [8.836, 9.881, 12.866], [5.871, 10.322, 11.959], [7.75, 9.284, 10.678], [8.261, 6.764, 15.658], [5.584, 3.915, 15.107], [3.661, 4.832, 16.774], [7.218, 6.246, 14.163], [2.513, 6.488, 11.983], [4.349, 2.501, 15.584], [3.664, 6.262, 18.866], [7.092, 3.302, 11.786], [6.848, 2.312, 15.424], [4.138, 5.349, 12.576], [9.765, 7.938, 15.426], [0.492, 2.65, 19.178], [1.603, 9.853, 14.567], [5.416, 0.964, 15.155]]}, "run_times": ["melt and quench of 2 cells with the learned potential PET-MAD, 64 runs (161 atoms): 2,026 to 5,312 s each on 4 vCPUs (AMD EPYC, Intel Xeon).", "r²SCAN relaxation, 128 runs (161 atoms): 101 to 1,311 s each on 16 vCPUs (AMD EPYC, Intel Xeon).", "HSE06 single point, 4 runs (161 atoms): 416 to 1,036 s each on 16 vCPUs (AMD EPYC, Intel Xeon)."]}